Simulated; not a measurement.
{"material": "amorphous Si₇₉Mg₁₃Al₈ oxide", "nominal_atomic_percent": {"Al": 2.83, "Mg": 4.59, "O": 64.66, "Si": 27.92}, "how_its_cells_were_made": "The learned potential PET-MAD-S 1.6 cooled 6 melts of about 100 atoms (starting temperature 4100 to 4300 K) at 91 to 95 K/ps, with its pressure corrected to DFT's, to 45% of their starting temperature, and then to 300 K in a few ps. VASP, in r²SCAN+rVV10 without spin, then relaxed each glass's atoms and volume at 0 K. Springs kept the hot anions from pairing. So fast a quench leaves more disorder than a real glass has, and the composition may really crystallise or unmix.", "cell": "Number 3 of 6. One cell's values scatter about the glass's.", "atoms_in_the_cell": {"Al": 2, "Mg": 5, "O": 64, "Si": 28}, "structure": {"method": "A learned potential's quench, last relaxed in r²SCAN+rVV10 by our DFT code.", "cubic_cell_side_angstrom": 11.359, "positions_angstrom": {"Al": [[2.86, 4.75, 4.03], [10.37, 4.42, 1.86]], "Mg": [[6.69, 8.53, 8.57], [5.09, 6.59, 10.79], [6.76, 0.22, 7.34], [8.17, 8.1, 0.63], [0.56, 5.96, 4.59]], "O": [[6.87, 4.08, 5.29], [6.79, 8.6, 4.51], [9.61, 6.38, 8.13], [4.76, 9.83, 1.03], [8.81, 4.12, 7.05], [0.25, 1.97, 9.92], [11.12, 5.84, 2.67], [1.23, 7.88, 2.05], [10.57, 8.63, 9.07], [8.15, 0.41, 11.12], [8.11, 4.75, 9.6], [1.84, 2.34, 2.87], [11.24, 7.8, 6.63], [7.72, 2.59, 1.26], [10.63, 3.16, 3.05], [6.32, 4.33, 2.78], [7.1, 9.61, 6.94], [7.48, 1.8, 6.64], [2.31, 0.32, 9.69], [3.17, 6.47, 9.63], [9.23, 9.11, 5.42], [4.7, 8.12, 3.04], [3.29, 7.7, 7.28], [4.94, 6.91, 5.31], [5.62, 10.99, 3.18], [4.97, 8.16, 9.47], [6.67, 2.53, 10.24], [9.31, 10.9, 8.88], [5.42, 5.03, 9.59], [7.97, 9.1, 10.33], [8.73, 4.97, 1.78], [1.44, 6.25, 0.14], [2.58, 0.1, 5.14], [5.18, 0.33, 5.78], [2.49, 6.09, 5.26], [3.67, 7.38, 0.84], [9.8, 8.04, 1.66], [2.44, 9.07, 9.28], [3.53, 0.59, 2.01], [0.76, 6.56, 8.84], [6.56, 4.75, 0.3], [4.3, 3.91, 4.37], [5.78, 0.89, 0.78], [0.28, 10.13, 5.26], [0.64, 10.56, 8.04], [1.24, 4.09, 4.54], [3.36, 10.69, 7.46], [6.63, 10.96, 9.12], [6.23, 7.61, 0.82], [10.95, 3.95, 0.29], [1.18, 11.16, 3.0], [1.34, 1.03, 0.69], [7.54, 11.09, 4.86], [4.23, 5.28, 7.18], [1.57, 4.26, 9.88], [10.53, 4.08, 9.01], [4.24, 9.38, 5.26], [0.36, 1.48, 4.85], [6.14, 2.01, 3.95], [6.35, 3.87, 7.77], [11.09, 7.79, 4.13], [11.35, 10.75, 10.52], [6.52, 6.66, 7.82], [2.63, 5.62, 2.53]], "Si": [[4.94, 11.27, 1.73], [1.99, 0.91, 2.13], [6.17, 0.5, 4.43], [0.11, 3.55, 10.2], [5.21, 8.29, 4.54], [6.71, 4.15, 10.14], [5.67, 5.34, 7.95], [4.92, 8.29, 1.47], [7.38, 4.16, 1.59], [0.58, 2.76, 3.85], [10.77, 10.23, 9.1], [3.81, 10.78, 5.91], [9.24, 4.82, 8.44], [1.7, 5.86, 9.96], [11.03, 7.47, 2.45], [1.05, 0.03, 4.6], [7.99, 10.67, 9.9], [7.68, 9.57, 5.46], [10.89, 7.35, 8.18], [3.51, 7.92, 8.88], [2.25, 6.75, 1.46], [7.42, 3.36, 6.64], [10.78, 8.78, 5.38], [0.97, 0.69, 10.56], [5.85, 3.6, 4.13], [3.7, 6.5, 6.26], [2.2, 10.51, 8.58], [7.1, 1.57, 0.15]]}}, "density": {"method": "The volume that VASP's r²SCAN+rVV10 gave after the learned potential's quench.", "known_error": "It was 4% from the measured density (root mean square) in 45 oxide glasses and dense films.", "g_per_cm3": 2.25}, "thermal_conductivity": {"method": "Calculated by the harmonic theory of Allen and Feldman, in r²SCAN+rVV10 without spin, by our plane-wave PAW DFT code. That relaxed the cell's atoms again at its volume, to 0.003 eV/Å, and found its force constants by perturbation theory, at 500 eV and Γ. They were interpolated to 4×4×4 wavevectors, with the long-ranged forces of the Born charges. A mode's diffusivity sums its couplings to the others by the heat flux, and we gave that sum's delta function a Gaussian's standard deviation of 1.5 meV, which is four spacings of the lower half of the modes. The modes have Bose–Einstein statistics, and the structure is frozen at every temperature. Anharmonicity, the long free paths of sound waves, any electrons' heat and a film's interfaces are left out.", "known_error": "It usually reads low, and it failed its check on films. For about 55 bulk oxide glasses at room temperature, it gave a median 0.8 of the measured value, and 0.65 to 1.1 for eight in ten. About a quarter of those were measured as diffusivities, which we multiplied by our own heat capacities. For 19 oxide and nitride films the median was 0.8 too, but that range was 0.5 to 1.6, and it predicted the changes between one laboratory's films no better than assuming none. In–Zn and In–Ga–Zn oxides read 0.45 to 0.75, and no oxide of Hf or Zr could be checked. Other temperatures are nearly unchecked, and the cold values can be much lower still, as Si₃N₄'s was at 100 K.", "at_300_k_w_per_m_k": 0.952, "along_x_y_and_z_at_300_k_w_per_m_k": [0.858, 0.963, 1.03], "by_temperature_w_per_m_k": {"100 K": 0.484, "150 K": 0.668, "200 K": 0.794, "250 K": 0.885, "300 K": 0.952, "400 K": 1.04, "500 K": 1.1, "600 K": 1.14}}, "dielectric_response": {"method": "Perturbation theory in r²SCAN+rVV10 by our DFT code, on a shifted 2×2×2 mesh, with the ions' part from the harmonic modes at Γ. One soft mode can dominate that part in a cell.", "known_error": "These weren't themselves checked against measurements. In 356 oxide cells both constants were a median 2% above those of a method in VASP, whose static constant erred by about 25% against measured oxides. That one was 1.6 to 1.8 times too high for five of nine films with much La or Zr, and only 0.4 to 0.6 of the four highest measured constants, those of Nb₂O₅, SrTa₂O₆, LaLuO₃ and a bismuth borate.", "electronic_dielectric_constant": 2.19, "static_dielectric_constant": 4.67, "mean_born_charges_e": {"Al": 2.68, "Mg": 2.0, "O": -1.62, "Si": 3.16}}, "run_times": ["r²SCAN+rVV10 relaxation, perturbation theory with a field and Allen–Feldman sums in our DFT code (99 atoms): 421 s on 16 vCPUs (AMD EPYC)."]}